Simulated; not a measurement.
{"formula": "MnFe3", "space_group": "Fm-3m", "property": "Bader charges", "method": {"name": "r²SCAN, with Bader's analysis of the density", "program": "our DFT code", "known_error": "In our tests on over 100 crystals, our DFT code's and VASP's mean charges of an element differed by 0.01 e in the median, and by about 0.3 e at most, in perchlorates, where our DFT code's match a calculation with all the electrons."}, "notes": ["A Bader charge is not an oxidation state: in a salt it's usually smaller, and in an alloy it also counts how the atoms share the space.", "Our own script averages the atoms' charges, and gives any maximum of the density on a bond between two like atoms of a non-metal or metalloid to those atoms.", "Electrons between the atoms, as in an electride, count as an atom's unless the density has a maximum there.", "The remaining notes are on the crystal's structure and ground state.", "r²SCAN puts the magnetic metals Cr, Fe and Co too low in energy beside many of their compounds, so one that has been made can seem unstable, most of all where that element is among its competing phases.", "r²SCAN can give a metal moments that are too large, or that the real one lacks, and can choose the wrong order."], "caution": "The crystal's structure or ground state is in some doubt; see the notes after the results.", "values": {"mean_charges_e": {"Mn": 0.28, "Fe": -0.09}, "mean_basin_volumes_Å3": {"Mn": 11.9, "Fe": 12.7}}, "structure": {"cell": {"a": 5.853}, "sites": [["Mn", "4a", 0, 0, 0], ["Fe", "4b", 0.5, 0.5, 0.5], ["Fe", "8c", 0.25, 0.25, 0.25]], "relaxed_in": "r²SCAN", "starting_structure": "a calculated one from the Alexandria database"}, "ground_state": {"method": "r²SCAN", "program": "our DFT code", "energy_above_hull_meV_per_atom": 119, "magnetic_order": "ferromagnetic", "kind_of_order_is_decided_in_this_method": false}, "notes_on_the_results": {"notes": ["The remaining notes are on the crystal's structure and ground state.", "The crystal's relaxation moved far from the starting structure.", "The crystal's relaxation began in space group I4/mmm with 4 atoms in the primitive cell, and ended within 0.03 Å of the higher symmetry of space group Fm-3m.", "The magnetic order is undecided, since the lowest states are too close to rank with confidence."]}, "run_times": {"this_property": ["Our DFT code, r²SCAN single point with Bader charges (4 atoms, 16×16×16 k-mesh, spin-polarised): 57 s on 4 vCPUs (Intel Xeon)."]}}